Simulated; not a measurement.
{"formula": "BiZrO4", "space_group": "P-1", "property": "band gap", "method": {"name": "HSE06, without phonons or spin–orbit coupling, but for the values that name the coupling", "program": "dft", "known_error": "In our tests on 150 semiconductors to which it gave 1 to 4 eV, HSE06 missed the measured gap by 0.3 eV on average, and was up to about 1 eV too narrow in ionic ones."}, "notes": ["The change that spin–orbit coupling makes to the gap is from HSE06 made self-consistent with it.", "Coordinates of k are in the reciprocal axes of the conventional cell."], "caution": "The crystal's structure or ground state is in some doubt; see the notes after the results.", "values": {"band_gap_eV": 2.26, "gap_type": "direct", "valence_top_at": "zone-boundary point k = (0, 0.5, 0)", "conduction_bottom_at": "zone-boundary point k = (0, 0.5, 0)", "least_direct_gap_eV": 2.26, "band_gap_with_spin_orbit_eV": 2.26, "least_direct_gap_with_spin_orbit_eV": 2.26}, "structure": {"cell": {"a": 5.372, "b": 7.734, "c": 7.728, "alpha": 95.27, "beta": 88.66, "gamma": 94.99}, "sites": [["Bi", "2i", 0.2242, 0.3334, 0.1807], ["Bi", "2i", 0.2492, 0.8669, 0.1423], ["Zr", "2i", 0.2647, 0.3551, 0.6748], ["Zr", "2i", 0.3023, 0.8412, 0.6083], ["O", "2i", -0.0032, 0.0981, 0.2158], ["O", "2i", 0.0595, 0.7931, 0.4032], ["O", "2i", 0.1145, 0.3084, 0.9236], ["O", "2i", 0.1038, 0.5868, 0.6895], ["O", "2i", 0.4447, 0.1005, 0.6409], ["O", "2i", 0.4191, 0.3391, 0.426], ["O", "2i", 0.4048, 0.5802, 0.1799], ["O", "2i", 0.4972, 0.8377, 0.8648]], "relaxed_in": "r²SCAN", "starting_structure": "a calculated one from the Materials Project"}, "ground_state": {"method": "r²SCAN", "program": "dft", "energy_above_hull_meV_per_atom": 44, "band_gap_eV": 1.47, "band_gap_with_spin_orbit_eV": 1.47, "magnetic_order": "none"}, "notes_on_the_results": {"notes": ["The remaining notes are on the crystal's structure and ground state.", "The crystal's relaxation moved far from the starting structure.", "Learned potentials relaxed some other structures of this formula and put them higher, and DFT didn't calculate them, so one may still be lower."]}, "run_times": {"this_property": ["HSE06 single point with band energies (24 atoms, 48 k-points, bands at 3 k-points): 33 s on 32 vCPUs (AMD EPYC).", "HSE06 single point with band energies (24 atoms, 12 k-points, bands at 1 k-point): 22 s on 16 vCPUs (Intel Xeon).", "HSE06+SOC single point with band energies (24 atoms, 12 k-points, bands at 1 k-point): 78 s on 32 vCPUs (AMD EPYC).", "Together these used 65 vCPU-minutes."]}}